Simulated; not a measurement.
{"series": "Capture at the levels of N_Si in silicon", "what_changes": "the charge", "about": "These values are gathered from the members' own records, and the series may have further members that aren't given here. A pair of members is compared in the methods that have both. The methods disagree on it if two put it in opposite orders, each by more than any stated margin, and it's otherwise too close to tell if one is within that margin. Signs are counted likewise. A percentage is null where the mean size is within the margin. Agreement between methods doesn't show that they're right.", "quantities": [{"quantity": "the level above the valence band, in eV", "methods_and_checks": ["DFT, in supercells of 120 to 224 sites, with the screened hybrid HSE06, r²SCAN with 1/ε∞ of exact exchange (DD-r²SCAN), the middle-range hybrid HISS and plain r²SCAN. Each has its own band edges and its own curves, along the line between the two charges' minima. A small v is a vacancy. HSE06's levels passed their lab check, missing 55 measured ones, mostly in Si, Ge and GaN, by 0.13 eV on average (10% of the gap), while HISS's and r²SCAN's failed it. HSE06's differences within a host missed by 0.14 eV, nearly their own mean size, its only three in oxides were about 0.4 eV too shallow, and no gate oxide or silicon nitride was checked."], "members": [{"member": "(+1/0)", "note": "Its own record has further notes.", "HSE06": 0.47, "DD-r²SCAN": 0.34, "HISS": 0.53, "r²SCAN": 0.17}, {"member": "(0/-1)", "HSE06": 0.93, "DD-r²SCAN": 0.93, "HISS": 1.23, "r²SCAN": 0.69}], "agreement": {"margin": 0.03, "all methods": {"on_each_member's_sign": {"agree": 2, "disagree": 0}, "on_each_pair's_order": {"disagree": 0}}, "DD-r²SCAN against HSE06": {"on_each_member's_sign": {"agree": 2, "disagree": 0}, "on_each_pair's_order": {"disagree": 0}, "mean_difference": -0.065, "mean_absolute_difference_as_percent_of_the_mean_size": 9.3, "mean_absolute_difference_in_changes_between_members_as_percent_of_their_mean_size": 28.3}, "HISS against HSE06": {"on_each_member's_sign": {"agree": 2, "disagree": 0}, "on_each_pair's_order": {"disagree": 0}, "mean_difference": 0.18, "mean_absolute_difference_as_percent_of_the_mean_size": 25.7, "mean_absolute_difference_in_changes_between_members_as_percent_of_their_mean_size": 52.2}, "r²SCAN against HSE06": {"on_each_member's_sign": {"agree": 2, "disagree": 0}, "on_each_pair's_order": {"disagree": 0}, "mean_difference": -0.27, "mean_absolute_difference_as_percent_of_the_mean_size": 38.6, "mean_absolute_difference_in_changes_between_members_as_percent_of_their_mean_size": 13.0}}}, {"quantity": "the mean of the two charges' relaxation energies, in eV", "methods_and_checks": ["DFT, in supercells of 120 to 224 sites, with the screened hybrid HSE06, r²SCAN with 1/ε∞ of exact exchange (DD-r²SCAN), the middle-range hybrid HISS and plain r²SCAN. Each has its own band edges and its own curves, along the line between the two charges' minima. A small v is a vacancy. These missed their lab check: 20 in HSE06, mostly in GaN, were too large by 0.17 eV on average (53% of their mean), as an offset and not a factor, though changes within a host were good to 28%."], "members": [{"member": "(+1/0)", "note": "Its own record has further notes. In r²SCAN the relaxation energy of N_Si(+1) is from a calculated point that the curves leave out.", "HSE06": 0.37, "DD-r²SCAN": 0.37, "HISS": 0.49}, {"member": "(0/-1)", "DD-r²SCAN": 0.2, "HISS": 0.24, "r²SCAN": 0.17}]}, {"quantity": "the classical barrier to capturing a hole, in eV, where the level is in the gap and the curves give one under 2.5", "methods_and_checks": ["DFT, in supercells of 120 to 224 sites, with the screened hybrid HSE06, r²SCAN with 1/ε∞ of exact exchange (DD-r²SCAN), the middle-range hybrid HISS and plain r²SCAN. Each has its own band edges and its own curves, along the line between the two charges' minima. A small v is a vacancy. These missed their lab check: half of 16 in HSE06 were 0.12 to 2.3 eV where the measured activation energy is under 0.09, so a high one doesn't show that the real capture is slow."], "members": [{"member": "(+1/0)", "note": "Its own record has further notes. r²SCAN's rests on an extended curve.", "HSE06": 0.0, "DD-r²SCAN": 0.02}, {"member": "(0/-1)", "note": "HSE06's, DD-r²SCAN's, HISS's and r²SCAN's rest on an extended curve."}]}]}